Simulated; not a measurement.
{"formula": "Ca2GeS3", "space_group": "Immm", "property": "infrared spectrum", "method": {"name": "r²SCAN, from the harmonic vibrations at Γ and the Born charges", "program": "dft", "known_error": "In our tests of r²SCAN on 200 measured infrared and Raman lines of 41 crystals, half of the frequencies were within 1.6% and nine in ten within 7%, soft ones worst, but no intensity was compared with a measurement."}, "notes": ["By symmetry, the optical modes are 2Ag + 2B2g + 2B3g, seen in Raman spectra alone; and 3B1u + 3B2u + 3B3u, seen in infrared spectra alone.", "Only a few kinds of bond are examined in naming a mode's motion, so it may also stretch others.", "The lines are at their harmonic, transverse frequencies, and a negative one is imaginary. Stability away from Γ wasn't calculated. Intensities are areas, averaged over directions and for a mole of the formula as it's written. A relative one has the largest as 100, and is null where symmetry forbids the line. Brackets give the direction of the field that is absorbed. Only the main shares of the kinetic energy are given.", "The remaining notes are on the crystal's structure and ground state.", "The gap in r²SCAN is typically 20 to 30% too narrow, by our tests."], "caution": "Some of these results are doubtful; see the notes after them.", "values": {"infrared_active_lines": 9, "strongest_line_cm-1": null, "as_calculated_for_the_unstable_structure": {"strongest_line_cm-1": null, "its_intensity_km_per_mol": null, "total_intensity_km_per_mol": 4453, "highest_polar_longitudinal_frequency_cm-1": 334, "lines": [{"frequency_cm-1": -176, "symmetry": "B2u (∥ b)", "relative_intensity": 100, "raman_active": false, "kinetic_energy": "S 65%, Ge 34%"}, {"frequency_cm-1": -85, "symmetry": "B3u (∥ a)", "relative_intensity": 48, "raman_active": false, "kinetic_energy": "Ge 65%, S 29%"}, {"frequency_cm-1": 130, "symmetry": "B2u (∥ b)", "relative_intensity": 2, "raman_active": false, "kinetic_energy": "Ge 36%, S 35%, Ca 29%"}, {"frequency_cm-1": 130, "symmetry": "B1u (∥ c)", "relative_intensity": 42, "raman_active": false, "kinetic_energy": "Ge 59%, S 40%"}, {"frequency_cm-1": 157, "symmetry": "B3g", "relative_intensity": null, "raman_active": true, "kinetic_energy": "Ca 64%, S 36%"}, {"frequency_cm-1": 158, "symmetry": "B2g", "relative_intensity": null, "raman_active": true, "kinetic_energy": "Ca 76%, S 24%"}, {"frequency_cm-1": 162, "symmetry": "B3u (∥ a)", "relative_intensity": 24, "raman_active": false, "kinetic_energy": "S 62%, Ca 32%"}, {"frequency_cm-1": 192, "symmetry": "B1u (∥ c)", "relative_intensity": 27, "raman_active": false, "kinetic_energy": "Ca 47%, S 41%"}, {"frequency_cm-1": 209, "symmetry": "B2g", "relative_intensity": null, "raman_active": true, "kinetic_energy": "S 76%, Ca 24%", "motion": "stretches Ca–S"}, {"frequency_cm-1": 213, "symmetry": "Ag", "relative_intensity": null, "raman_active": true, "kinetic_energy": "Ca 70%, S 30%"}, {"frequency_cm-1": 243, "symmetry": "Ag", "relative_intensity": null, "raman_active": true, "kinetic_energy": "S 70%, Ca 30%", "motion": "stretches Ca–S"}, {"frequency_cm-1": 246, "symmetry": "B3u (∥ a)", "relative_intensity": 33, "raman_active": false, "kinetic_energy": "S 70%, Ca 30%", "motion": "stretches Ca–S"}, {"frequency_cm-1": 263, "symmetry": "B2u (∥ b)", "relative_intensity": 37, "raman_active": false, "kinetic_energy": "S 61%, Ca 39%", "motion": "stretches Ca–S"}, {"frequency_cm-1": 264, "symmetry": "B1u (∥ c)", "relative_intensity": 19, "raman_active": false, "kinetic_energy": "S 80%, Ca 20%", "motion": "stretches Ca–S"}, {"frequency_cm-1": 271, "symmetry": "B3g", "relative_intensity": null, "raman_active": true, "kinetic_energy": "S 64%, Ca 36%", "motion": "stretches Ca–S"}]}}, "structure": {"cell": {"a": 3.977, "b": 5.61, "c": 11.949}, "sites": [["Ca", "4i", 0, 0, 0.3341], ["Ge", "2a", 0, 0, 0], ["S", "2d", 0.5, 0, 0.5], ["S", "4j", 0.5, 0, 0.1624]], "relaxed_in": "r²SCAN", "starting_structure": "a calculated one from the Alexandria database"}, "ground_state": {"method": "r²SCAN", "program": "dft", "energy_above_hull_meV_per_atom": 107, "magnetic_order": "none"}, "notes_on_the_results": {"notes": ["The mode at 176i cm⁻¹ would give the strongest line if its frequency were real. No line or strength counts as a value, since the structure is unstable.", "The Born charges, as means over directions and each element's atoms, are 2.30 for Ca, 4.46 for Ge and −3.02 for S. A line's dipole needn't follow from the mean Born charges, since their principal values run from 3.23 to 5.50 for Ge and from −5.74 to −1.99 for S.", "An imaginary frequency means that in r²SCAN the crystal would distort along that vibration. Moving the atoms along the vibration at 176i cm⁻¹ would lower the space group to Imm2."]}, "run_times": {"this_property": ["r²SCAN DFPT Γ-point phonons, permittivity and Born charges with their ground state (6 atoms, 120 k-points, 1,875-point k-mesh for the density and further k-points of its own for the field's response): 29 s on 16 vCPUs (AMD EPYC)."]}}